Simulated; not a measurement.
{"formula": "LaFeCo2", "space_group": "R-3m", "property": "magnetic ground state among collinear orders", "method": {"name": "r²SCAN", "program": "dft", "known_error": "On metals of V to Ni other than oxides and halides in our tests, it told rightly whether a magnet has a net moment or is an antiferromagnet in 82 of 96, made strong magnets' net moments 14% too large on average, and gave moments to 13 of 22 that have no magnetic order. Its competing phases and elements may have used any of our builds. Put on one zero, their energies agreed within 0.13 meV per atom in nine of ten, but about one magnetic run in fifty ended in another state."}, "notes": ["The moments are spins alone, and a site's is that within a sphere whose radius is about 0.4 of its atom's shortest bond.", "r²SCAN puts the magnetic metals Cr, Fe and Co too low in energy beside many of their compounds, so one that has been made can seem unstable, most of all where that element is among its competing phases.", "Plain r²SCAN's moments in the antiferromagnetic metals that we tested were about right where the measured ones are large, but 1 to 2 μB too high where those are about 2 μB or less. Plain r²SCAN also gives moments, small or large, to many metals that have no magnetic order."], "caution": "Some of these results are doubtful; see the notes after them.", "structure": {"cell": {"a": 4.107, "c": 15.109}, "sites": [["La", "3a", 0, 0, 0], ["Fe", "3b", 0, 0, 0.5], ["Co", "6c", 0, 0, 0.1862]], "relaxed_in": "r²SCAN", "starting_structure": "a calculated one from the Alexandria database"}, "values": {"magnetic_order": "antiferromagnetic", "kind_of_order_is_decided_in_this_method": true, "net_moment_μB_per_formula_unit": 0.0, "site_moments_μB": {"Fe": [2.65, -2.65], "Co": [1.67, -1.67]}, "list_of_orders": [{"order": "the ground state's order (spins opposed in none of the Co–Fe pairs at 2.38 Å, none at 4.73 Å and all at 4.76 Å)", "energy_meV_per_magnetic_atom": -29}, {"order": "parallel spins", "energy_meV_per_magnetic_atom": 0}, {"order": "spins opposed in 1/3 of the Co–Fe pairs at 2.38 Å, all at 4.73 Å and none at 4.76 Å (1.3 μB on Co)", "energy_meV_per_magnetic_atom": 150}, {"order": "spins opposed in 1/3 of the Co–Fe pairs at 2.38 Å, all at 4.73 Å and all at 4.76 Å (1.3 μB on Co)", "energy_meV_per_magnetic_atom": 162}, {"order": "spins opposed in all of the Co–Fe pairs at 2.38 Å, all at 4.73 Å and none at 4.76 Å (1.3 μB on Co)", "energy_meV_per_magnetic_atom": 223}, {"order": "Co opposed to Fe (spins opposed in all of the Co–Fe pairs at 2.38 Å, all at 4.73 Å and all at 4.76 Å) (1.2 μB on Co)", "energy_meV_per_magnetic_atom": 230}]}, "ground_state": {"method": "r²SCAN", "program": "dft", "energy_above_hull_meV_per_atom": 171}, "notes_on_the_results": {"notes": ["By their coarse meshes of k-points, the list's energies can be several meV off.", "Spins are parallel out to 4.11 Å, and opposed in 1/4 of the Co–Fe pairs at 4.75 Å and in none of the Co–Co pairs at 4.78 Å. The spins form alternating (001) layers, 5.0 Å apart.", "This is the lowest state found from 11 collinear starts. The list's distances and energies, per Fe or Co atom, are from rougher runs with fewer k-points, on the structure relaxed from parallel spins. With the two compared states relaxed and with the full k-points, this state lies 32 meV per Fe or Co atom below parallel spins. The list leaves out the state without moments, which lies at +559."]}}